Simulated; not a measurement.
{"property": "hyperfine couplings of a paramagnetic defect, as ESR and ENDOR would see them", "host": "monoclinic HfO₂", "formula": "HfO2", "defect": "Al on a site of Hf next to S on a site of O", "symbol": "Al_Hf–S_O", "charge": 0, "spin_S": "1/2", "lies_on": "site 2 of O's 2 kinds (3 Hf at a mean 2.08 Å in the crystal)", "method": "Every coupling is calculated by DFT, and not measured, in the plane-wave PAW program VASP 6.6.1 (a patched build), with the tensors as in Szász, Hornos, Marsman and Gali (Phys. Rev. B 88, 075202). Each is under its method's name: the screened hybrid HSE06; DD-PBE0, an unscreened hybrid with a share of 1/ε∞ = 0.22 of exact exchange (with ε∞ from r²SCAN in our DFT code); the meta-GGA r²SCAN; or the GGA PBEsol. With less exact exchange a trapped carrier tends to spread further. The cell has 144 sites, on r²SCAN's lattice from our DFT code, with the Γ point alone, a cutoff of 400 eV and the PAW files Al_GW, Hf_sv, O and S_GW. The starting structure and the spin came from an earlier search over sites, shapes and spins, in r²SCAN and HSE06 in our DFT code. HSE06 relaxed it at that spin, aiming at forces under 0.05 eV/Å. Each method was then made self-consistent at that one structure and spin, from HSE06's orbitals. The contact term includes VASP's perturbative term for the core's polarisation at O, which VASP finds with a GGA's potential in every method. It leaves out the frozen core's polarisation at Al, Hf and S. No quadrupole coupling is given for Hf, as the field gradient there depends too much on the PAW file or on spin–orbit coupling. The calculation is scalar-relativistic, with no spin–orbit coupling, and so has no g shift and no orbital term. It has no vibrations either. Nuclear spins, moments and abundances are from EasySpin's table, after Stone (IAEA INDC(NDS)-0658 and 0650).", "lab_check": "For nuclei other than transition-metal guests' own, the method passed its check against 73 measured couplings of 45 centres: HSE06's median error in a coupling's size was 7%, with 65 within 30%. DD-PBE0's was 7%, r²SCAN's 10% and PBEsol's 19%. HSE06's median error in 16 measured quadrupole couplings' sizes was 8%, and 58 of 71 centres had the point group of their source's model. Signs weren't checked, and many of the measured values were read from abstracts or from others' tables. Another 8 measured centres have no finished calculation.", "known_error": "In tests in HSE06 on a few centres, the largest coupling of the atom with the most spin changed by up to 7% in a cell twice as large (5 centres, in SiC, AlN, Si₃N₄ and HfO₂), by up to 3% with a higher cutoff and finer grids (9 centres), and by under 1% when relaxed further (10). In the first two of those tests, weaker couplings changed by up to 11% and 6%. All of those were at the Γ point. For five more centres in smaller cells of InGaZnO₄, In₂O₃ and ZnO, three of them at a mean-value point, the higher cutoff and finer grids changed none by over 4%. In narrower gaps the spin reaches further, and the errors are larger: for Se⁺ in Si, in PBEsol, 512 sites on a mesh changed the nearest Si's coupling by about 20%, and a weaker one by over a factor of two. Each PAW file was tested on a few small radicals or free ions, against all-electron X2C in PySCF in the same functional, with the coupling's operator by our own code. Each isotope below has VASP's error in a for the worst test with s-like spin, and for the worst with pure p or d spin, whose a comes from polarisation alone, where there was such a test. Those errors are percentages of the all-electron HSE06 value, and a positive one lies on the side away from zero. With p or d spin, much of r²SCAN's and PBEsol's difference from HSE06 in a is this error in the core's treatment, so b and the atoms' spins compare the functionals more fairly. The field gradients weren't tested in that way. Quadrupole couplings of B, Zn, Ga, Ge and In may be somewhat off. Searching 61 defects again, with three times the random moves, found a lower state at 7 of their 183 stable charges (4%).", "definitions": "Couplings are for H = S·A·I, with the state's whole spin S, and include the sign of the isotope's magnetic moment. The isotropic part a is the contact term. The axial part b is half of the dipolar principal value of largest size, so an axial tensor has a + 2b along its axis and a − b across it. At g = 2, 28.0 MHz splits a line by 1 mT. Vzz is the electric field gradient's principal value of largest size, and η is |Vxx − Vyy|/|Vzz|. In the methods other than HSE06, b and Vzz are from the principal values whose axes lie nearest to HSE06's. An atom's spin is the net spin, in electrons, of all the space that is nearer to it than to any other atom, so a vacancy's is shared among its neighbours. The parts by angular momentum are those within its PAW sphere, which misses much of a diffuse orbital and can take in some of a neighbour's. Places are in Å from the defect's middle. They and the axes are in the Cartesian frame of the primitive cell below. A small v is a vacancy.", "notes": ["In the search this charge was never the lowest, at any Fermi level in the gap, so it would be seen only out of equilibrium, as after light or irradiation.", "The quadrupole coupling of Al may be somewhat too small, through its PAW file."], "structure_in_HSE06": {"in_words": "One S lies 0.71 Å from a 3-fold site of O, with 1 Al at 2.25 Å, 4 O at 2.28 to 2.90 Å and 3 Hf at 2.56 to 3.02 Å. One Al lies 0.67 Å from a 7-fold site of Hf, with 4 O at 1.76 to 2.09 Å and 1 S at 2.25 Å. Those two atoms are 2.25 Å apart.", "atoms_as_element_x_y_z_spin": ["S 0.33 1.06 -0.18 0.48", "Al -0.33 -1.06 0.18 0.00", "O 1.30 -1.70 0.34 0.00", "O -1.49 -2.01 1.18 0.00", "O -1.06 -1.84 -1.34 0.00", "O 0.25 0.04 1.86 0.34", "Hf 2.60 2.22 -0.45 0.00", "O -1.68 0.79 -1.91 0.04", "Hf -0.07 1.77 -2.77 0.06", "O -2.20 0.73 1.06 0.00", "O 1.37 3.74 0.20 0.00", "O -1.06 3.33 -1.50 0.02"]}, "spin_on_all_atoms_by_element": {"HSE06": {"Al": 0.0, "Hf": 0.05, "O": 0.48, "S": 0.48}, "DD-PBE0": {"Al": 0.0, "Hf": 0.05, "O": 0.48, "S": 0.47}, "r²SCAN": {"Al": 0.0, "Hf": 0.05, "O": 0.49, "S": 0.46}, "PBEsol": {"Al": 0.0, "Hf": 0.06, "O": 0.5, "S": 0.44}}, "isotopes": {"³³S": {"I": "3/2", "γ/2π_MHz/T": 3.272, "Q_barn": -0.0678, "natural_abundance_percent": 0.76, "tests_on_radicals": {"with s-like spin": {"all_electron_a_in_HSE06_MHz": 230, "VASP's_error_percent": {"HSE06": 1, "r²SCAN": -3, "PBEsol": 3}}, "with pure p spin": {"all_electron_a_in_HSE06_MHz": 34.3, "VASP's_error_percent": {"HSE06": -1, "r²SCAN": -18, "PBEsol": 18}}, "VASP's_error_in_b_in_HSE06_percent": 0}}, "²⁷Al": {"I": "5/2", "γ/2π_MHz/T": 11.103, "Q_barn": 0.1466, "natural_abundance_percent": 100.0, "tests_on_radicals": {"with s-like spin": {"all_electron_a_in_HSE06_MHz": 640, "VASP's_error_percent": {"HSE06": -1, "r²SCAN": -5, "PBEsol": 0}}, "with pure p spin": {"all_electron_a_in_HSE06_MHz": -118, "VASP's_error_percent": {"HSE06": 4, "r²SCAN": 11, "PBEsol": -4}}, "VASP's_error_in_b_in_HSE06_percent": 0}}, "¹⁷O": {"I": "5/2", "γ/2π_MHz/T": -5.774, "Q_barn": -0.0256, "natural_abundance_percent": 0.038, "tests_on_radicals": {"with s-like spin": {"all_electron_a_in_HSE06_MHz": -275, "VASP's_error_percent": {"HSE06": 3, "r²SCAN": 15, "PBEsol": 6}}, "with pure p spin": {"all_electron_a_in_HSE06_MHz": -58.8, "VASP's_error_percent": {"HSE06": 5, "r²SCAN": 69, "PBEsol": 19}}, "VASP's_error_in_b_in_HSE06_percent": 2}}, "¹⁷⁷Hf": {"I": "7/2", "γ/2π_MHz/T": 1.728, "Q_barn": 3.37, "natural_abundance_percent": 18.6, "tests_on_radicals": {"with pure d spin": "none", "with s-like spin": {"all_electron_a_in_HSE06_MHz": 511, "VASP's_error_percent": {"HSE06": 10, "r²SCAN": 10, "PBEsol": 12}}, "VASP's_error_in_b_in_HSE06_percent": -7}}}, "about_the_shells": "No symmetry was imposed on the runs. The approximate point group has those of the crystal's operations that keep the nearby atoms within 0.07 Å (0.2 Å in a flexible network, if its bonds match), and the main spins and their couplings within 15%, in HSE06 or on a mesh if one was run. Spins and tensors are averaged over it, since the supercell and its k-point often have less symmetry than the defect. Where they split like nuclei by more than that, the group found is too low. A shell is the nuclei of one element that lie about as far from the defect's middle and whose principal values match within about 5% of the largest, by symmetry or by chance. Its values are their mean, and its place, neighbours and axis are those of one of them. Only the defect's own atoms, those with the most spin and the most strongly coupled are given, and none that lies nearly as close to the defect's image in the next cell. The values are for one frozen structure, whose spin can be gathered on fewer atoms than ESR finds. A real centre that hops or tunnels between like distortions shows their average, and one on another of the host's sites may differ.", "approximate_point_group": "C1", "shells": [{"nucleus": "³³S", "count": 1, "role": "the defect's own and the one with the most spin in HSE06", "place_Å": "0.33 1.06 -0.18", "neighbours": "1 Al at 2.25 Å, 1 O at 2.28 Å and 3 Hf at 2.56 to 3.02 Å", "spin_on_each_atom": {"HSE06": 0.477, "DD-PBE0": 0.475, "r²SCAN": 0.464, "PBEsol": 0.439}, "spin_in_its_sphere_in_HSE06": {"s": 0.017, "p": 0.299, "d": 0.008}, "isotropic_a_MHz": {"HSE06": 54.7, "DD-PBE0": 52.1, "r²SCAN": 71.4, "PBEsol": 50.4}, "axial_b_MHz": {"HSE06": 48.3, "DD-PBE0": 48.1, "r²SCAN": 46.5, "PBEsol": 44.3}, "principal_values_in_HSE06_MHz": [151, 6.51, 6.31], "axis_of_b_in_HSE06": "0.24 -0.26 0.94", "quadrupole_coupling_eQVzz/h_MHz": {"HSE06": -31.6, "DD-PBE0": -31.4, "r²SCAN": -29.7, "PBEsol": -28.6}, "η_in_HSE06": 0.29}, {"nucleus": "²⁷Al", "count": 1, "role": "the defect's own", "place_Å": "-0.33 -1.06 0.18", "from_the_nearest_atom_with_the_most_spin_Å": 2.25, "neighbours": "4 O at 1.76 to 2.09 Å and 1 S at 2.25 Å", "spin_on_each_atom": {"HSE06": -0.003, "DD-PBE0": -0.003, "r²SCAN": -0.003, "PBEsol": -0.002}, "spin_in_its_sphere_in_HSE06": {"s": -0.001, "p": -0.001}, "isotropic_a_MHz": {"HSE06": -7.73, "DD-PBE0": -7.76, "r²SCAN": -7.33, "PBEsol": -8.36}, "axial_b_MHz": {"HSE06": 0.87, "DD-PBE0": 0.85, "r²SCAN": 0.76, "PBEsol": 0.68}, "principal_values_in_HSE06_MHz": [-8.99, -8.2, -5.98], "axis_of_b_in_HSE06": "0.37 0.92 -0.15", "quadrupole_coupling_eQVzz/h_MHz": {"HSE06": -7.47, "DD-PBE0": -7.45, "r²SCAN": -7.14, "PBEsol": -7.17}, "η_in_HSE06": 0.61}, {"nucleus": "¹⁷O", "count": 1, "place_Å": "0.25 0.04 1.86", "from_the_nearest_atom_with_the_most_spin_Å": 2.28, "neighbours": "1 Al at 2.09 Å, 2 Hf at 2.10 to 2.11 Å and 1 S at 2.28 Å", "spin_on_each_atom": {"HSE06": 0.341, "DD-PBE0": 0.338, "r²SCAN": 0.328, "PBEsol": 0.301}, "spin_in_its_sphere_in_HSE06": {"s": 0.011, "p": 0.296}, "isotropic_a_MHz": {"HSE06": -75.9, "DD-PBE0": -72.8, "r²SCAN": -87.2, "PBEsol": -52.0}, "core's_part_of_a_in_HSE06_MHz": 48.8, "axial_b_MHz": {"HSE06": -56.8, "DD-PBE0": -56.1, "r²SCAN": -54.3, "PBEsol": -47.8}, "principal_values_in_HSE06_MHz": [-189, -19.5, -18.7], "axis_of_b_in_HSE06": "-0.17 -0.49 0.85", "quadrupole_coupling_eQVzz/h_MHz": {"HSE06": -4.5, "DD-PBE0": -4.45, "r²SCAN": -4.26, "PBEsol": -3.71}, "η_in_HSE06": 0.33}, {"nucleus": "¹⁷⁷Hf", "count": 1, "place_Å": "-0.07 1.77 -2.77", "from_the_nearest_atom_with_the_most_spin_Å": 2.71, "neighbours": "6 O at 2.04 to 2.24 Å and 1 S at 2.71 Å", "spin_on_each_atom": {"HSE06": 0.06, "DD-PBE0": 0.06, "r²SCAN": 0.058, "PBEsol": 0.059}, "spin_in_its_sphere_in_HSE06": {"s": 0.001, "p": 0.004, "d": 0.03}, "isotropic_a_MHz": {"HSE06": 38.7, "DD-PBE0": 38.1, "r²SCAN": 37.5, "PBEsol": 35.2}, "axial_b_MHz": {"HSE06": 7.78, "DD-PBE0": 7.8, "r²SCAN": 7.55, "PBEsol": 7.36}, "principal_values_in_HSE06_MHz": [54.3, 31.3, 30.5], "axis_of_b_in_HSE06": "0.31 -0.33 0.89"}, {"nucleus": "¹⁷O", "count": 1, "place_Å": "-1.68 0.79 -1.91", "from_the_nearest_atom_with_the_most_spin_Å": 2.67, "neighbours": "3 Hf at 2.05 to 2.14 Å", "spin_on_each_atom": {"HSE06": 0.042, "DD-PBE0": 0.044, "r²SCAN": 0.052, "PBEsol": 0.062}, "spin_in_its_sphere_in_HSE06": {"s": 0.001, "p": 0.035}, "isotropic_a_MHz": {"HSE06": -9.46, "DD-PBE0": -9.23, "r²SCAN": -12.4, "PBEsol": -8.07}, "core's_part_of_a_in_HSE06_MHz": 5.77, "axial_b_MHz": {"HSE06": -7.07, "DD-PBE0": -7.27, "r²SCAN": -8.61, "PBEsol": -9.62}, "principal_values_in_HSE06_MHz": [-23.6, -2.46, -2.32], "axis_of_b_in_HSE06": "0.72 -0.05 0.69", "quadrupole_coupling_eQVzz/h_MHz": {"HSE06": 2.25, "DD-PBE0": 2.2, "r²SCAN": 2.0, "PBEsol": 1.7}, "η_in_HSE06": 0.21}, {"nucleus": "¹⁷⁷Hf", "count": 1, "place_Å": "-0.89 1.70 2.51", "from_the_nearest_atom_with_the_most_spin_Å": 3.02, "neighbours": "7 O at 2.08 to 2.24 Å and 1 S at 3.02 Å", "spin_on_each_atom": {"HSE06": -0.008, "DD-PBE0": -0.008, "r²SCAN": -0.007, "PBEsol": -0.005}, "spin_in_its_sphere_in_HSE06": {"p": -0.001, "d": -0.008}, "isotropic_a_MHz": {"HSE06": -12.0, "DD-PBE0": -11.6, "r²SCAN": -11.8, "PBEsol": -9.4}, "axial_b_MHz": {"HSE06": 0.36, "DD-PBE0": 0.35, "r²SCAN": 0.33, "PBEsol": 0.23}, "principal_values_in_HSE06_MHz": [-12.5, -12.2, -11.2], "axis_of_b_in_HSE06": "0.77 0.40 0.50"}, {"nucleus": "¹⁷O", "count": 1, "place_Å": "1.71 2.76 -2.30", "from_the_nearest_atom_with_the_most_spin_Å": 3.04, "neighbours": "3 Hf at 2.09 to 2.12 Å", "spin_on_each_atom": {"HSE06": 0.022, "DD-PBE0": 0.022, "r²SCAN": 0.023, "PBEsol": 0.025}, "spin_in_its_sphere_in_HSE06": {"s": 0.001, "p": 0.015}, "isotropic_a_MHz": {"HSE06": -4.85, "DD-PBE0": -4.7, "r²SCAN": -6.02, "PBEsol": -3.51}, "core's_part_of_a_in_HSE06_MHz": 2.46, "axial_b_MHz": {"HSE06": -3.23, "DD-PBE0": -3.27, "r²SCAN": -3.48, "PBEsol": -3.54}, "principal_values_in_HSE06_MHz": [-11.3, -1.63, -1.59], "axis_of_b_in_HSE06": "-0.20 -0.56 0.80", "quadrupole_coupling_eQVzz/h_MHz": {"HSE06": 1.75, "DD-PBE0": 1.7, "r²SCAN": 1.53, "PBEsol": 1.44}, "η_in_HSE06": 0.69}, {"nucleus": "¹⁷⁷Hf", "count": 1, "place_Å": "2.08 -0.92 2.15", "from_the_nearest_atom_with_the_most_spin_Å": 3.53, "neighbours": "7 O at 2.04 to 2.27 Å", "spin_on_each_atom": {"HSE06": -0.003, "DD-PBE0": -0.002, "r²SCAN": -0.002, "PBEsol": 0.0}, "spin_in_its_sphere_in_HSE06": {"d": -0.003}, "isotropic_a_MHz": {"HSE06": -8.98, "DD-PBE0": -8.71, "r²SCAN": -9.47, "PBEsol": -7.6}, "axial_b_MHz": {"HSE06": 0.43, "DD-PBE0": 0.43, "r²SCAN": 0.42, "PBEsol": 0.44}, "principal_values_in_HSE06_MHz": [-9.72, -9.11, -8.12], "axis_of_b_in_HSE06": "-0.70 -0.09 0.71"}], "agreement_between_methods": {"about": "Each is against HSE06. The overlap is 1 − Σ|s − s′|/Σ(|s| + |s′|) over all atoms, and is 1 where their spins are the same. The counts and the mean are over the shells above that have a principal value of 5 MHz or more in HSE06, and the mean is of the changes' sizes, in the principal value whose axis lies nearest to that of HSE06's largest. DD-PBE0 has nearly HSE06's share of exact exchange in this host, so their agreement is little test.", "DD-PBE0": {"overlap_of_the_atoms'_spins": 0.99, "shells_with_the_same_sign_of_a": "8 of 8", "same_strongest_shell": true, "mean_change_in_the_largest_principal_value_percent": 2}, "r²SCAN": {"overlap_of_the_atoms'_spins": 0.97, "shells_with_the_same_sign_of_a": "8 of 8", "same_strongest_shell": true, "mean_change_in_the_largest_principal_value_percent": 8}, "PBEsol": {"overlap_of_the_atoms'_spins": 0.92, "shells_with_the_same_sign_of_a": "8 of 8", "same_strongest_shell": true, "mean_change_in_the_largest_principal_value_percent": 13}}, "host_crystal": {"space_group": "P2_1/c", "primitive_cell_Å": ["5.1136 0.0000 -0.0068", "0.0000 5.1816 0.0000", "-0.8647 0.0000 5.2237"], "supercell_matrix": [[-1, 2, -1], [1, 2, 1], [2, -1, -1]], "nearest_image_Å": 12.4}, "run_times": ["a rough start in PBEsol or PBEsol+U, an HSE06 relaxation, and the couplings in HSE06 and then in the three other methods, in VASP (144 atoms): 4,478 s on 16 vCPUs (AMD EPYC)."]}